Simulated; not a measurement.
{"formula": "Hg(NH2)Cl", "space_group": "Pmma", "property": "infrared spectrum", "method": {"name": "r²SCAN+rVV10, from the harmonic vibrations at Γ and the Born charges, with the response to a field in r²SCAN", "program": "dft", "known_error": "In our tests of r²SCAN on 200 measured infrared and Raman lines of 41 crystals, half of the frequencies were within 1.6% and nine in ten within 7%, soft ones worst, but no intensity was compared with a measurement."}, "notes": ["Only a few kinds of bond are examined in naming a mode's motion, so it may also stretch others.", "The lines are at their harmonic, transverse frequencies. Stability away from Γ wasn't calculated. Intensities are areas, averaged over directions and for a mole of the formula as it's written. A relative one has the largest as 100, and is null where symmetry forbids the line. Brackets give the direction of the field that is absorbed. Only the main shares of the kinetic energy are given.", "Harmonic stretches of bonds to H lie several per cent above the real ones.", "The values leave out spin–orbit coupling.", "The remaining notes are on the crystal's structure and ground state.", "The gap in r²SCAN+rVV10 is typically 20 to 30% too narrow, by our tests."], "structure": {"cell": {"a": 6.742, "b": 4.363, "c": 5.079}, "sites": [["Hg", "2a", 0, 0, 0], ["N", "2e", 0.25, 0, 0.2395], ["H", "4k", 0.25, 0.1875, 0.3613], ["Cl", "2f", 0.25, 0.5, 0.7226]], "relaxed_in": "r²SCAN+rVV10", "starting_structure": "a calculated one from the Materials Project"}, "values": {"infrared_active_lines": 13, "strongest_line_cm-1": 3302, "its_intensity_km_per_mol": 1179, "total_intensity_km_per_mol": 2428, "highest_polar_longitudinal_frequency_cm-1": 3377, "lines": [{"frequency_cm-1": 46, "symmetry": "Au", "relative_intensity": null, "raman_active": false, "kinetic_energy": "Hg 100%"}, {"frequency_cm-1": 57, "symmetry": "B3u (∥ a)", "relative_intensity": 0, "raman_active": false, "kinetic_energy": "Hg 97%"}, {"frequency_cm-1": 64, "symmetry": "B3u (∥ a)", "relative_intensity": 5, "raman_active": false, "kinetic_energy": "Cl 86%"}, {"frequency_cm-1": 99, "symmetry": "B2u (∥ b)", "relative_intensity": 8, "raman_active": false, "kinetic_energy": "Cl 71%, Hg 19%"}, {"frequency_cm-1": 101, "symmetry": "B3g", "relative_intensity": null, "raman_active": true, "kinetic_energy": "Cl 61%, N 29%"}, {"frequency_cm-1": 106, "symmetry": "B2g", "relative_intensity": null, "raman_active": true, "kinetic_energy": "Cl 100%"}, {"frequency_cm-1": 119, "symmetry": "B1u (∥ c)", "relative_intensity": 6, "raman_active": false, "kinetic_energy": "Cl 79%, Hg 21%"}, {"frequency_cm-1": 124, "symmetry": "Ag", "relative_intensity": null, "raman_active": true, "kinetic_energy": "Cl 98%"}, {"frequency_cm-1": 150, "symmetry": "B1u (∥ c)", "relative_intensity": 0, "raman_active": false, "kinetic_energy": "Hg 89%"}, {"frequency_cm-1": 189, "symmetry": "B3g", "relative_intensity": null, "raman_active": true, "kinetic_energy": "N 44%, Cl 39%, H 17%", "motion": "shifts NH₂ groups"}, {"frequency_cm-1": 245, "symmetry": "B2u (∥ b)", "relative_intensity": 2, "raman_active": false, "kinetic_energy": "N 54%, H 30%", "motion": "shifts NH₂ groups"}, {"frequency_cm-1": 462, "symmetry": "Ag", "relative_intensity": null, "raman_active": true, "kinetic_energy": "N 87%", "motion": "shifts NH₂ groups"}, {"frequency_cm-1": 514, "symmetry": "B2g", "relative_intensity": null, "raman_active": true, "kinetic_energy": "N 87%", "motion": "shifts NH₂ groups"}, {"frequency_cm-1": 549, "symmetry": "B1u (∥ c)", "relative_intensity": 0, "raman_active": false, "kinetic_energy": "N 79%", "motion": "shifts NH₂ groups"}, {"frequency_cm-1": 571, "symmetry": "B3u (∥ a)", "relative_intensity": 7, "raman_active": false, "kinetic_energy": "N 71%, H 19%", "motion": "shifts NH₂ groups"}, {"frequency_cm-1": 653, "symmetry": "B3g", "relative_intensity": null, "raman_active": true, "kinetic_energy": "H 81%, N 19%", "motion": "turns NH₂ groups"}, {"frequency_cm-1": 687, "symmetry": "B2u (∥ b)", "relative_intensity": 2, "raman_active": false, "kinetic_energy": "H 74%, N 25%", "motion": "turns NH₂ groups"}, {"frequency_cm-1": 990, "symmetry": "B1g", "relative_intensity": null, "raman_active": true, "kinetic_energy": "H 100%", "motion": "turns NH₂ groups"}, {"frequency_cm-1": 1033, "symmetry": "Au", "relative_intensity": null, "raman_active": false, "kinetic_energy": "H 100%", "motion": "turns NH₂ groups"}, {"frequency_cm-1": 1057, "symmetry": "B3u (∥ a)", "relative_intensity": 2, "raman_active": false, "kinetic_energy": "H 79%, N 20%", "motion": "turns NH₂ groups"}, {"frequency_cm-1": 1067, "symmetry": "B2g", "relative_intensity": null, "raman_active": true, "kinetic_energy": "H 88%", "motion": "turns NH₂ groups"}, {"frequency_cm-1": 1584, "symmetry": "Ag", "relative_intensity": null, "raman_active": true, "kinetic_energy": "H 93%", "motion": "bends NH₂ groups"}, {"frequency_cm-1": 1587, "symmetry": "B1u (∥ c)", "relative_intensity": 10, "raman_active": false, "kinetic_energy": "H 93%", "motion": "bends NH₂ groups"}, {"frequency_cm-1": 3302, "symmetry": "B1u (∥ c)", "relative_intensity": 100, "raman_active": false, "kinetic_energy": "H 96%", "motion": "stretches N–H symmetrically"}, {"frequency_cm-1": 3305, "symmetry": "Ag", "relative_intensity": null, "raman_active": true, "kinetic_energy": "H 96%", "motion": "stretches N–H symmetrically"}, {"frequency_cm-1": 3356, "symmetry": "B2u (∥ b)", "relative_intensity": 64, "raman_active": false, "kinetic_energy": "H 91%", "motion": "stretches N–H antisymmetrically"}, {"frequency_cm-1": 3356, "symmetry": "B3g", "relative_intensity": null, "raman_active": true, "kinetic_energy": "H 91%", "motion": "stretches N–H antisymmetrically"}]}, "ground_state": {"method": "r²SCAN+rVV10", "program": "dft", "energy_above_hull_meV_per_atom": 124, "magnetic_order": "none"}, "notes_on_the_results": {"notes": ["By symmetry, the optical modes are 4Ag + B1g + 3B2g + 4B3g, seen in Raman spectra alone; 5B1u + 4B2u + 4B3u, seen in infrared spectra alone; and 2Au, seen in neither.", "The Born charges, as means over directions and each element's atoms, are 1.96 for Hg, −1.18 for N, 0.39 for H and −1.55 for Cl. A line's dipole needn't follow from the mean Born charges, since their principal values run from 1.45 to 2.52 for Hg and from 0.01 to 0.95 for H."]}, "run_times": {"this_property": ["r²SCAN+rVV10 finite-difference Γ-point phonons with their ground state (10 atoms, 72 k-points): 34 s on 16 vCPUs (Intel Xeon).", "r²SCAN DFPT permittivity and Born charges with their ground state (10 atoms, 72 k-points, further k-points of its own for the field's response): 12 s on 16 vCPUs (AMD EPYC).", "Together these used 12 vCPU-minutes."]}}